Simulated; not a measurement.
{"series": "Scattering at the faces of Mo (bcc), with about 8 C atoms on each nm², laid at random and annealed", "what_changes": "the face", "about": "These values are gathered from the members' own records, and the series may have further members that aren't given here. A pair of members is compared in the methods that have both. The methods disagree on it if two put it in opposite orders, each by more than any stated margin, and it's otherwise too close to tell if one is within that margin. Signs are counted likewise. A percentage is null where the mean size is within the margin. Agreement between methods doesn't show that they're right.", "quantities": [{"quantity": "drift_lost", "methods_and_checks": ["Plane-wave PAW DFT in the DFT code gave the probabilities with which the face reflects each Bloch state at the Fermi level of a half-infinite crystal into each other one. Boltzmann's equation then gave what that costs a current along the face, with the crystal's own band velocities and one mean free path for all states. Nothing is fitted. Structures were relaxed in r²SCAN (with rVV10 under a sheet), in cells about 1 nm wide, but for steps and ordered layers. A learned potential first relaxed any defects and roughness, and annealed or melted any cover that was laid at random, which may have ordered. All methods share those structures. Faces and their endings were chosen by their geometry, and not by their energies. drift_lost is 0 for a face that keeps every electron's velocity along it, and 1 for a diffuse one, and it passes 1 where electrons are turned back. One minus it is the specularity that gives a thick film the same resistivity under Fuchs' boundary condition on this crystal's own Fermi surface. That isn't the one that the free-electron formula would fit, nor the share that keeps its wavevector. The added resistivity times the thickness is for one such face on a film that is much thicker than the mean free path, and doesn't depend on that path. Both are means over the current's directions in the face, unless one is named. A point defect's cross-section is the rise in drift_lost over the flat bare face's, times the area for each defect. The atoms are frozen. Left out are roughness on scales beyond the cell, any conduction by surface states or by a covering layer itself, collisions while an electron lingers at the face, and a thin film's own quantised bands. This method missed its lab check. The main method differed from 14 measured rises in resistivity of thin single-crystal films, of 6 elemental metals, by a factor of 1.8 on average (all too low), with a guessed roughness or cover and the other face diffuse. In the one magnet it was over fourfold too low. It differed from 12 measured effects of covering or roughening a face by a factor of 2.0 on average, and on differences between one metal's covers did hardly better than predicting none. Nearly all of those measurements are from one laboratory. No compound has a firm check. Earlier calculations of scattering at faces missed too. For adsorbates in eight small cells, a cutoff of 570 eV, a thicker slab and a denser self-consistent mesh each moved drift_lost by at most 1.5%, four times the summed k-points by at most 3% (but one bare face's by 7%), and a deeper and finer relaxation by at most 6%. Cells 1.5 times as wide moved it by at most 3% for four rough faces and by +13% for an oxidised one, and raised four lone adsorbates' cross-sections by 0 to 23%. A smearing of 0.2 eV can itself change a face's reflections. Quantum wave packets, in tight-binding models fitted to DFT, were run on wide unrelaxed films 4 to 10 nm thick, with a lifetime of 15 fs. Their rise over the bulk's resistivity was the following multiple of this model's for the same finite film: 1.07 to 1.4 for rough Cu(111) and Cu(100), 1.4 to 1.6 for rough Rh(111), 1.6 to 2.4 for rough Mo(100), 0.8 to 0.9 for flat Cu(111), 1.2 to 1.3 for flat Rh(111), and 1.6 to 1.9 for flat Mo(100). On flat Cu(100) they gave a rise of 2 to 4%, where this model gives under 0.5%."], "members": [{"member": "Mo(110)", "r²SCAN": 0.754, "PBEsol": 0.771, "LAK": 0.753}, {"member": "Mo(100)", "note": "In this cell the flat bare face is reconstructed, with its outermost atoms 0.25 Å rms off the crystal's period. It may differ in another cell or when warm.", "r²SCAN": 0.758, "PBEsol": 0.76, "LAK": 0.767}, {"member": "Mo(211)", "r²SCAN": 0.761, "PBEsol": 0.779, "LAK": 0.76}], "agreement": {"margin": 0.02, "all methods": {"on_each_member's_sign": {"agree": 3, "disagree": 0}, "on_each_pair's_order": {"agree": 0, "disagree": 0, "too_close_to_tell": 3}}, "PBEsol against r²SCAN": {"on_each_member's_sign": {"agree": 3, "disagree": 0}, "on_each_pair's_order": {"agree": 0, "disagree": 0, "too_close_to_tell": 3}, "mean_difference": 0.0123, "mean_absolute_difference_as_percent_of_the_mean_size": 1.6, "mean_absolute_difference_in_changes_between_members_as_percent_of_their_mean_size": null}, "LAK against r²SCAN": {"on_each_member's_sign": {"agree": 3, "disagree": 0}, "on_each_pair's_order": {"agree": 0, "disagree": 0, "too_close_to_tell": 3}, "mean_difference": 0.00233, "mean_absolute_difference_as_percent_of_the_mean_size": 0.5, "mean_absolute_difference_in_changes_between_members_as_percent_of_their_mean_size": null}}}, {"quantity": "one face's added resistivity times the film's thickness, in µΩ cm nm", "methods_and_checks": ["Plane-wave PAW DFT in the DFT code gave the probabilities with which the face reflects each Bloch state at the Fermi level of a half-infinite crystal into each other one. Boltzmann's equation then gave what that costs a current along the face, with the crystal's own band velocities and one mean free path for all states. Nothing is fitted. Structures were relaxed in r²SCAN (with rVV10 under a sheet), in cells about 1 nm wide, but for steps and ordered layers. A learned potential first relaxed any defects and roughness, and annealed or melted any cover that was laid at random, which may have ordered. All methods share those structures. Faces and their endings were chosen by their geometry, and not by their energies. drift_lost is 0 for a face that keeps every electron's velocity along it, and 1 for a diffuse one, and it passes 1 where electrons are turned back. One minus it is the specularity that gives a thick film the same resistivity under Fuchs' boundary condition on this crystal's own Fermi surface. That isn't the one that the free-electron formula would fit, nor the share that keeps its wavevector. The added resistivity times the thickness is for one such face on a film that is much thicker than the mean free path, and doesn't depend on that path. Both are means over the current's directions in the face, unless one is named. A point defect's cross-section is the rise in drift_lost over the flat bare face's, times the area for each defect. The atoms are frozen. Left out are roughness on scales beyond the cell, any conduction by surface states or by a covering layer itself, collisions while an electron lingers at the face, and a thin film's own quantised bands. This method missed its lab check. The main method differed from 14 measured rises in resistivity of thin single-crystal films, of 6 elemental metals, by a factor of 1.8 on average (all too low), with a guessed roughness or cover and the other face diffuse. In the one magnet it was over fourfold too low. It differed from 12 measured effects of covering or roughening a face by a factor of 2.0 on average, and on differences between one metal's covers did hardly better than predicting none. Nearly all of those measurements are from one laboratory. No compound has a firm check. Earlier calculations of scattering at faces missed too. For adsorbates in eight small cells, a cutoff of 570 eV, a thicker slab and a denser self-consistent mesh each moved drift_lost by at most 1.5%, four times the summed k-points by at most 3% (but one bare face's by 7%), and a deeper and finer relaxation by at most 6%. Cells 1.5 times as wide moved it by at most 3% for four rough faces and by +13% for an oxidised one, and raised four lone adsorbates' cross-sections by 0 to 23%. A smearing of 0.2 eV can itself change a face's reflections. Quantum wave packets, in tight-binding models fitted to DFT, were run on wide unrelaxed films 4 to 10 nm thick, with a lifetime of 15 fs. Their rise over the bulk's resistivity was the following multiple of this model's for the same finite film: 1.07 to 1.4 for rough Cu(111) and Cu(100), 1.4 to 1.6 for rough Rh(111), 1.6 to 2.4 for rough Mo(100), 0.8 to 0.9 for flat Cu(111), 1.2 to 1.3 for flat Rh(111), and 1.6 to 1.9 for flat Mo(100). On flat Cu(100) they gave a rise of 2 to 4%, where this model gives under 0.5%."], "members": [{"member": "Mo(110)", "r²SCAN": 7.94, "PBEsol": 7.9, "LAK": 8.2}, {"member": "Mo(100)", "note": "In this cell the flat bare face is reconstructed, with its outermost atoms 0.25 Å rms off the crystal's period. It may differ in another cell or when warm.", "r²SCAN": 9.7, "PBEsol": 9.32, "LAK": 10.31}, {"member": "Mo(211)", "r²SCAN": 8.73, "PBEsol": 8.67, "LAK": 9.01}], "agreement": {"margin": 0.3, "all methods": {"on_each_member's_sign": {"agree": 3, "disagree": 0}, "on_each_pair's_order": {"agree": 3, "disagree": 0}}, "PBEsol against r²SCAN": {"on_each_member's_sign": {"agree": 3, "disagree": 0}, "on_each_pair's_order": {"agree": 3, "disagree": 0}, "mean_difference": -0.16, "mean_absolute_difference_as_percent_of_the_mean_size": 1.8, "mean_absolute_difference_in_changes_between_members_as_percent_of_their_mean_size": 19.3}, "LAK against r²SCAN": {"on_each_member's_sign": {"agree": 3, "disagree": 0}, "on_each_pair's_order": {"agree": 3, "disagree": 0}, "mean_difference": 0.383, "mean_absolute_difference_as_percent_of_the_mean_size": 4.4, "mean_absolute_difference_in_changes_between_members_as_percent_of_their_mean_size": 19.9}}}]}